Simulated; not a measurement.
{"title": "H₂O breaking the Si–O back bond of (*O)₂Si(OH)₂, on amorphous Si₂N₂O with 1.7 NH₂, 3.4 OH and 3.4 NH per nm² (after 1 H₂O), at site 2", "sort": "cleavage of a back bond", "process": "chemical etching, by neutral molecules or atoms in a vacuum, with no ions, light or solvent", "equation": "(*O)₂Si(OH)₂ + H₂O(g) → (*O)Si(OH)₃ + *OH", "notation": "A star marks an atom that is bound to the rest of the solid, a dot a dangling bond, and (g) one molecule or atom in the gas.", "surface": "amorphous Si₂N₂O with 1.7 NH₂, 3.4 OH and 3.4 NH per nm². On the reacting Si atom, OH took the place of NH₂. The surface had already been through (*N)(*O)₂Si(OH) + H₂O(g) → (*O)₂Si(OH)₂ + *NH. Each earlier step gave the lowest such product that a search found, whatever its barrier. The values are those of this slab's site 2 alone, and a glass's other sites can differ widely, even with the same formula.", "molecules": ["H₂O, water"], "series": [{"series": "A molecule breaks one of a surface atom's bonds (the etchant: H₂O; the surface: amorphous Si₂N₂O with 1.7 NH₂, 3.4 OH and 3.4 NH per nm²; the site: 2; the bond: to *O (a back bond); the atom's end groups: (OH)₂; the atom's bonds to the solid: 2; the earlier steps: 1 × H₂O)", "what_changes": "the proton's relay", "here": "none"}, {"series": "A molecule breaks one of a surface atom's bonds (the etchant: H₂O; the proton's relay: none; the atom's end groups: (OH)₂; the atom's bonds to the solid: 2; the earlier steps: 1 × H₂O; the kind of bond: one to the solid)", "what_changes": "the surface and its site, and where an atom has unlike bonds the one that breaks", "here": "amorphous Si₂N₂O with 1.7 NH₂, 3.4 OH and 3.4 NH per nm²; site 2; (*O)₂Si(OH)₂; bond to *O (a back bond)"}, {"series": "A molecule breaks one of a surface atom's bonds (the etchant: H₂O; the proton's relay: none; the surface: amorphous Si₂N₂O with 1.7 NH₂, 3.4 OH and 3.4 NH per nm²; the site: 2; the atom's end groups at first: (OH); the kind of bond: one to the solid; the earlier steps' gas: H₂O)", "what_changes": "the number of earlier steps on that atom, and where an atom has unlike bonds the one that breaks", "here": "1, (*O)₂Si(OH)₂, bond to *O (a back bond)"}], "method": {"slab": "The slab was cut from a glass that learned NEP potentials quenched from the melt, and that r²SCAN+rVV10 relaxed to zero stress. Its lower part is held, and the cut bonds there are capped with H. The learned PET-MAD-S 1.6 annealed both the glass and the slab's top, and r²SCAN+rVV10 then chose among several forms. For this record DFT relaxed all but the 43 held atoms of the slab's 117 (Si₃₅N₃₇H₂₅O₂₀), in a periodic cell of 10.92 by 10.79 Å at 90° (1.18 nm²) that is 27.5 Å high. The cell's sides and the held atoms' places were set beforehand, with our DFT code, another plane-wave PAW code.", "dft": "Plane-wave PAW DFT in VASP 6.6.1, with a cutoff of 500 eV, the Γ point alone, Gaussian smearing of 0.01 eV and a dipole correction. Each gas is one molecule in a box, at the same cutoff. The PAW datasets are VASP's H_GW, N_GW_new, O_GW_new and Si, whose projectors are applied in real space on slabs. Structures were converged on r²SCAN+rVV10's own forces, to 0.03 eV/Å unless a doubt says otherwise, by our optimiser, in which a learned potential only chooses the next point. Each energy is then a single point from a fresh start, with its total moment held at a whole number. Where a closed shell on a slab had orbitals that polarise easily, or a narrow gap, a start with opposed moments was tried too, and a triplet if that won, if the gap was narrow or, in r²SCAN+rVV10, if one atom had filled and empty levels close together. A molecule with a small gap was tried at other total moments. Other methods began from r²SCAN+rVV10's moments, and on a slab kept an open shell's total. The lowest state is given, and that search can miss a lower one. The values in HSE06-D3(BJ), rev-vdW-DF2 and RPBE are such single points on r²SCAN+rVV10's structures, and not those methods' own minima or saddles. RPBE has no dispersion term, so can put a state that dispersion binds, as it does a large adsorbed molecule, far too high. Short launches in RPBE start each run, seed its spins, and print the charges of r²SCAN+rVV10's orbitals, which they then hold still. Their energies and forces, of which VASP can warn, aren't used. HSE06's exact exchange is on VASP's coarser grid (PRECFOCK = Fast), which by an estimate puts about 1% of such cases off by 0.02 to 0.05 eV, or over 10% of a small value.", "search": "Paths were searched with the potential PET-MAD (PET-MAD-S 1.6, learned from r²SCAN without spin), with D3(BJ) added. From 2 choices of reacting atoms it relaxed 193 poses with the bonds half made, tried to climb from 22 of them to saddles, and drove the bonds from 16 other starts, and found 27 paths, repeats included. 8 of the lowest paths were then tried in DFT. The record gives one that runs downhill from the gas if there is one, and otherwise the lowest, preferring those without side reactions. Each saddle has a negative curvature in DFT, and was followed down on both sides. A lower path, or another reaction altogether, may exist. Any barrier between the gas and the path's start wasn't searched for in DFT. Beside those counts, a second search from 31 new starts, with another learned potential, offered DFT two further paths. The lowest product was also sought by a second search, from new starts.", "zero_point_terms": "They are harmonic, from the vibrations of 11 atoms at and around the reacting bonds, with all the others held. DFT's are from central differences of 0.03 Å, which soften the turning of an X–H, so that a free H₂'s or HF's reads up to about 200i cm⁻¹. "}, "known_errors": ["Where 17 saddles from the same search were set against experiments, mostly for small molecules on silicon and metals, r²SCAN+rVV10's energy from the gas was off by 0.38 eV on average (70% of their mean size), and too low in 16. Against seven measured activation energies of eliminations from silanes, halodisilanes and germanes in the gas, r²SCAN+rVV10 with zero-point terms was off by 0.18 eV on average (8%), and missed our mark on the changes between like reactions (0.28 eV off, or about 100% of their mean size). On those molecules ωB97M-V (7%) and CCSD(T) (5%) met our marks. The highest step of one atom's removal didn't predict the measured activation energies of eight whole etches of Si and SiO₂, and missed our mark. Three of those, all by halogens or their atoms, had a stage for which no path to a stable product was found, and the other five were off by 0.8 eV on average (about 80%). These checks, and any counts of repeated searches, are from calculations in our DFT code, another code. The quickest 26 of 28 steps that were searched afresh in both codes had the same sort of outcome, though in one a search found only a part of the path. Their r²SCAN+rVV10 barriers and other energies differed by a mean 0.018 eV (under 2%), and by at most 0.05 eV but for two reaction energies (0.13 and 0.28 eV), whose searches probably found different products. The other 2 weren't compared.", "In a random 44 steps with a whole barrier, a harder search from another seed moved that by a mean 0.04 eV (3%), and lowered no highest saddle by over 0.05 eV, but in two it found only a barrier 0.3 or 0.5 eV (5 or 48%) higher. Of eight with a partial or stray path, it lowered one by 1.05 eV (75% of those barriers' mean). Of 11 with no barrier, it gave a saddle in one. ", "Energies are electronic ones, extrapolated to no smearing, with no zero-point, thermal or entropy terms and no spin–orbit coupling. They hold for this slab and coverage, and the slab's size wasn't varied for this case.", "A surface that earlier steps prepared may not be in its lowest form. "], "doubts": ["This is one patch of 1.2 nm² of one glass, whose sites differ from each other and from other patches'. Its top has tetrahedra that share an edge, which may be unusually reactive."], "reacting_bonds": {"mechanism_searched": "The reacting Si atom gains OH, and the O atom from which it parts gains H.", "site_and_mechanism": "directly", "bonds_to_form": ["Si84–O118", "O74–H119"], "bonds_to_break": ["O118–H119", "Si84–O74"]}, "outcome": "One saddle was found on the path.", "values": [{"quantity": "barrier", "definition": "The energy of the saddle less that of the adsorbed complex. The path itself starts 0.38 eV above the latter, and no barrier between those two was calculated.", "eV": {"r²SCAN+rVV10": 1.54, "HSE06-D3(BJ)": 1.64, "rev-vdW-DF2": 1.4, "RPBE": 1.54}, "agreement": "The slab's 3 methods with dispersion span 0.24 eV, or 16% of r²SCAN+rVV10's value.", "zero_point_term_to_add_eV": {"r²SCAN+rVV10": -0.1}}, {"quantity": "saddle's energy from the gas", "definition": "The energy of the saddle less that of the reactants apart. It's negative where the saddle lies below the gas's level.", "eV": {"r²SCAN+rVV10": 0.74, "HSE06-D3(BJ)": 0.88, "rev-vdW-DF2": 0.64, "RPBE": 1.11}, "agreement": "The slab's 3 methods with dispersion agree on the sign, and span 0.24 eV, or 32% of r²SCAN+rVV10's value. RPBE, without dispersion, has the same sign as r²SCAN+rVV10.", "zero_point_term_to_add_eV": {"r²SCAN+rVV10": 0.02}}, {"quantity": "reverse barrier", "definition": "The energy of the saddle less that of the path's end.", "eV": {"r²SCAN+rVV10": 1.48, "HSE06-D3(BJ)": 1.53, "rev-vdW-DF2": 1.38, "RPBE": 1.93}, "agreement": "The slab's 3 methods with dispersion span 0.15 eV, or 10% of r²SCAN+rVV10's value.", "zero_point_term_to_add_eV": {"r²SCAN+rVV10": -0.05}}, {"quantity": "adsorption energy", "definition": "The energy of the adsorbed complex less that of the reactants apart. It's negative where the gas binds, before it reacts. Only places near the reacting sites were searched.", "eV": {"r²SCAN+rVV10": -0.8, "HSE06-D3(BJ)": -0.75, "rev-vdW-DF2": -0.77, "RPBE": -0.43}, "agreement": "The slab's 3 methods with dispersion agree on the sign, and span 0.05 eV, or 6% of r²SCAN+rVV10's value. RPBE, without dispersion, has the same sign as r²SCAN+rVV10.", "zero_point_term_to_add_eV": {"r²SCAN+rVV10": 0.12}}, {"quantity": "reaction energy", "definition": "The energy of the path's end less that of the reactants apart. It's negative where the step releases energy. The product is the minimum in which this path ends, and may not be the lowest.", "eV": {"r²SCAN+rVV10": -0.74, "HSE06-D3(BJ)": -0.65, "rev-vdW-DF2": -0.75, "RPBE": -0.82}, "agreement": "The slab's 3 methods with dispersion agree on the sign, and span 0.10 eV, or 14% of r²SCAN+rVV10's value. RPBE, without dispersion, has the same sign as r²SCAN+rVV10.", "zero_point_term_to_add_eV": {"r²SCAN+rVV10": 0.07}}, {"quantity": "reaction energy to the lowest product found", "definition": "The same equation's energy, to the lowest product of a separate search over sites and conformers, which a learned potential proposed and DFT relaxed. No path to that product was calculated. This case's series take this value. Its route or site: directly. In it O74 is bonded to H119 and Si60; Si84 is bonded to O118, O78, O115 and O113; O118 is bonded to H120 and Si84; H119 is bonded to O74.", "eV": {"r²SCAN+rVV10": -1.04, "HSE06-D3(BJ)": -0.96, "rev-vdW-DF2": -1.06, "RPBE": -1.13}, "agreement": "The slab's 3 methods with dispersion agree on the sign, and span 0.10 eV, or 10% of r²SCAN+rVV10's value. RPBE, without dispersion, has the same sign as r²SCAN+rVV10."}], "rate_constants": {"about": "log₁₀ of rates in s⁻¹ over one saddle at one site, by harmonic transition-state theory. Each takes its method's energies, and r²SCAN+rVV10's quantum vibrations of the atoms that the zero-point terms cover, with those under 50 cm⁻¹ raised to that. The spread is that of the methods with dispersion. It isn't the whole error, since tunnelling, other paths, anharmonic motion and the other atoms' entropy are left out. None is given where a barrier is too low for the theory, or from a molecule that the method binds by under 3kT. They haven't been checked against measurements, and aren't rates of growth or etching.", "tables": [{"of": "From the gas over the saddle. It's for a free site and an ideal gas at 1 Torr, and holds while adsorbed molecules mostly desorb again. None is given where they would mostly fill the site.", "rates": [{"celsius": 250, "log10_per_second": {"r²SCAN+rVV10": -5.6, "HSE06-D3(BJ)": -6.9, "rev-vdW-DF2": -4.6, "RPBE": -9.2}, "spread_in_decades": 2.3}, {"celsius": 600, "log10_per_second": {"r²SCAN+rVV10": -2.7, "HSE06-D3(BJ)": -3.6, "rev-vdW-DF2": -2.1, "RPBE": -4.9}, "spread_in_decades": 1.5}]}, {"of": "From the adsorbed complex over the saddle. The molecule can desorb instead, so this doesn't rank gases by how readily they react.", "rates": [{"celsius": 25, "log10_per_second": {"r²SCAN+rVV10": -12.1, "HSE06-D3(BJ)": -13.8, "rev-vdW-DF2": -9.9, "RPBE": -12.3}, "spread_in_decades": 3.9}, {"celsius": 250, "log10_per_second": {"r²SCAN+rVV10": -1.7, "HSE06-D3(BJ)": -2.7, "rev-vdW-DF2": -0.5, "RPBE": -1.8}, "spread_in_decades": 2.2}, {"celsius": 600, "log10_per_second": {"r²SCAN+rVV10": 3.8, "HSE06-D3(BJ)": 3.2, "rev-vdW-DF2": 4.6, "RPBE": 3.8}, "spread_in_decades": 1.4}]}, {"of": "Backwards from the path's end over the saddle.", "rates": [{"celsius": 25, "log10_per_second": {"r²SCAN+rVV10": -12.5, "HSE06-D3(BJ)": -13.4, "rev-vdW-DF2": -10.9, "RPBE": -20.1}, "spread_in_decades": 2.5}, {"celsius": 250, "log10_per_second": {"r²SCAN+rVV10": -2.4, "HSE06-D3(BJ)": -2.9, "rev-vdW-DF2": -1.4, "RPBE": -6.7}, "spread_in_decades": 1.5}, {"celsius": 600, "log10_per_second": {"r²SCAN+rVV10": 2.9, "HSE06-D3(BJ)": 2.6, "rev-vdW-DF2": 3.5, "RPBE": 0.3}, "spread_in_decades": 0.9}]}]}, "states": {"about": "All of these are r²SCAN+rVV10's, unless a key names another method. An atom's number is its place in the cell, and a bonded neighbour is any atom within about 1.3 times the sum of the covalent radii, which at a saddle can be a mere contact. Energies count from the surface before the step, with any arriving gas far away. An imaginary wavenumber is from DFT's curvature along a direction that the optimiser's model gave, so its size is roughly a lower limit. Stiff vibrations are the harmonic ones above 1300 cm⁻¹, of the atoms around the reacting bonds alone. A slab's gap and edges are those of the whole thin slab at its k-points, surface states and underside included, so they aren't the material's own. Where a molecule has no bound empty level, its LUMO is a state of its box. The dipole is the whole cell's, and is positive where its positive end is on top. Bader's charges are from VASP's smooth valence density, in basins that critic2 found, and in tests lay up to 0.23 e from those of our DFT code (about 6% of Si's, and 10% of H's). ", "in_order": [{"state": "the surface before the step", "is": "a minimum", "lengths_Å": {"Si84–O74": 1.6}, "stiff_vibrations_per_cm": [3445, 3785], "bonded_neighbours_Å": {"O74": "Si84 1.60, Si60 1.64", "Si84": "O74 1.60, O78 1.63, O113 1.63, O115 1.63"}, "bader_charges_e": {"O74": -1.64, "Si84": 3.24}, "gap_eV": {"r²SCAN+rVV10": 4.48, "HSE06-D3(BJ)": 5.28}, "band_edges_from_the_vacuum_eV": {"r²SCAN+rVV10": {"highest_filled": -5.88, "lowest_empty": -1.4}, "HSE06-D3(BJ)": {"highest_filled": -6.56, "lowest_empty": -1.28}}, "dipole_e_Å": -0.29, "angles_deg": {"Si84–O74–Si60": 155}}, {"state": "the arriving gas", "is": "a molecule of H₂O", "lengths_Å": {"O118–H119": 0.96}, "stiff_vibrations_per_cm": [1629, 3778, 3882], "bonded_neighbours_Å": {"O118": "H119 0.96, H120 0.96", "H119": "O118 0.96"}, "bader_charges_e": {"O118": -1.25, "H119": 0.62}, "homo_lumo_gap_eV": {"r²SCAN+rVV10": 7.19, "HSE06-D3(BJ)": 7.95}}, {"state": "the adsorbed complex", "is": "a minimum off the path, the lowest that was found with the gas whole, which may lie at another site", "energy_eV": -0.8, "lengths_Å": {"O118–H119": 0.97, "O118–H117": 1.64, "H120–N106": 2.07}, "stiff_vibrations_per_cm": [1614, 3061, 3497, 3525, 3658], "bonded_neighbours_Å": {"N106": "H108 1.01, H107 1.02, Si76 1.70", "H117": "O115 1.00", "O118": "H119 0.97, H120 0.98", "H119": "O118 0.97", "H120": "O118 0.98"}, "bader_charges_e": {"N106": -1.71, "H117": 0.69, "O118": -1.3, "H119": 0.65, "H120": 0.65, "sum over the atoms from the gas": 0.0}, "gap_eV": {"r²SCAN+rVV10": 4.48, "HSE06-D3(BJ)": 5.27}, "dipole_e_Å": -0.51}, {"state": "the path's start", "is": "a minimum", "energy_eV": -0.42, "lengths_Å": {"Si84–O118": 3.08, "O74–H119": 2.1, "O118–H119": 0.97, "Si84–O74": 1.62}}, {"state": "the saddle", "is": "a saddle", "energy_eV": 0.74, "lengths_Å": {"Si84–O118": 1.86, "O74–H119": 1.15, "O118–H119": 1.25, "Si84–O74": 1.88}, "angles_deg": {"H119–O118–Si84": 77, "O74–Si84–O118": 72, "O118–H119–O74": 133, "Si84–O74–H119": 78}, "imaginary_wavenumber_per_cm": 668, "stiff_vibrations_per_cm": [1938, 3079, 3427, 3830], "bonded_neighbours_Å": {"O74": "H119 1.15, Si60 1.69, Si84 1.88", "Si84": "O115 1.65, O113 1.67, O78 1.69, O118 1.86, O74 1.88", "O118": "H120 0.98, H119 1.25, Si84 1.86", "H119": "O74 1.15, O118 1.25"}, "bader_charges_e": {"O74": -1.56, "Si84": 3.23, "O118": -1.42, "H119": 0.65, "sum over the atoms from the gas": -0.09}, "gap_eV": {"r²SCAN+rVV10": 4.45, "HSE06-D3(BJ)": 5.27}, "dipole_e_Å": -0.23}, {"state": "the path's end", "is": "a minimum", "energy_eV": -0.74, "lengths_Å": {"Si84–O118": 1.62, "O74–H119": 0.97, "O118–H119": 2.84, "Si84–O74": 3.88}, "stiff_vibrations_per_cm": [3504, 3656, 3761, 3858], "bonded_neighbours_Å": {"O74": "H119 0.97, Si60 1.65", "Si84": "O118 1.62, O115 1.62, O78 1.64, O113 1.65", "O118": "H120 0.97, Si84 1.62", "H119": "O74 0.97"}, "bader_charges_e": {"O74": -1.47, "Si84": 3.23, "O118": -1.48, "H119": 0.66, "sum over the atoms from the gas": -0.15}, "gap_eV": {"r²SCAN+rVV10": 4.46, "HSE06-D3(BJ)": 5.27}, "dipole_e_Å": -0.27}]}, "structures": {"about": "Positions in Å of the reacting groups and the atoms that hold them, with the vacuum along +z. The minima and saddles are r²SCAN+rVV10's. The slab is periodic in its plane, so two bonded atoms may be printed a cell apart.", "the path's start": "Si60 5.95 0.22 13.49; O74 6.75 1.04 14.70; O78 6.76 3.79 14.88; Si84 7.04 2.36 15.59; O113 8.61 2.42 16.05; O115 6.13 2.33 16.96; O118 7.84 -0.20 17.10; H119 7.86 -0.01 16.15; H120 8.78 -0.20 17.35", "the saddle": "Si60 5.93 0.23 13.45; O74 6.75 1.07 14.66; O78 7.07 3.64 15.11; Si84 7.36 2.23 16.01; O113 8.82 2.72 16.66; O115 6.10 2.36 17.07; O118 7.84 0.50 16.49; H119 7.34 0.36 15.35; H120 8.81 0.36 16.59", "the path's end": "Si60 5.90 0.16 13.40; O74 6.62 0.90 14.68; O78 7.52 4.20 15.97; Si84 8.01 3.40 17.31; O113 9.65 3.52 17.45; O115 7.18 4.10 18.51; O118 7.69 1.81 17.27; H119 7.55 1.10 14.52; H120 8.43 1.25 16.97"}, "run_times": ["relaxations with the learned potential PET-MAD and D3(BJ), 2 runs (114 to 117 atoms): 132 to 534 s each on 8 vCPUs (AMD EPYC).", "r²SCAN+rVV10 relaxation in VASP, with the learned potential PET-MAD choosing the steps, 15 runs (114 to 120 atoms): 198 to 498 s each on 32 vCPUs (AMD EPYC, Intel Xeon).", "r²SCAN+rVV10 single point in VASP, after a rough start in RPBE, 18 runs (114 to 120 atoms): 152 to 424 s each on 32 vCPUs (AMD EPYC, Intel Xeon).", "search for the lowest product with the learned potential PET-MAD and D3(BJ), 2 runs (117 to 120 atoms): 1,073 to 1,174 s each on 16 vCPUs (AMD EPYC).", "r²SCAN+rVV10 relaxation of a molecule in VASP, with the learned potential PET-MAD choosing the steps (3 atoms): 79 s on 8 vCPUs (AMD EPYC).", "r²SCAN+rVV10 single point of a molecule in VASP, after a rough start in RPBE (3 atoms): 91 s on 8 vCPUs (AMD EPYC).", "search for the step's paths with the learned potential PET-MAD and D3(BJ) (120 atoms): 5,709 s on 16 vCPUs (AMD EPYC).", "starts for a second search with the learned potential PET-MAD and D3(BJ) (120 atoms): 405 s on 8 vCPUs (AMD EPYC).", "searches for saddles and their ends with a learned potential, and not DFT (120 atoms): 74 s on one shared H100.", "single points on a second search's paths with the learned potential PET-MAD and D3(BJ) (120 atoms): 97 s on 4 vCPUs (Intel Xeon).", "r²SCAN+rVV10 search for saddles and their ends in VASP, with the learned potential PET-MAD choosing the steps (120 atoms): 5,201 s on 32 vCPUs (AMD EPYC).", "first guesses at the step's saddles with the learned potential PET-MAD and D3(BJ) (120 atoms): 437 s on 16 vCPUs (AMD EPYC).", "relaxations with a learned potential, and not DFT (120 atoms): 69 s on one shared H100.", "checks of the proposed structures with the learned potential PET-MAD and D3(BJ) (120 atoms): 43 s on 8 vCPUs (Intel Xeon).", "rev-vdW-DF2 single point in VASP, after a rough start in RPBE, 5 runs (117 to 120 atoms): 154 to 206 s each on 16 vCPUs (AMD EPYC, Intel Xeon).", "RPBE single point in VASP, after a rough start in RPBE, 5 runs (117 to 120 atoms): 126 to 231 s each on 16 vCPUs (AMD EPYC, Intel Xeon).", "HSE06-D3(BJ) single point in VASP, after a rough start in RPBE, 5 runs (117 to 120 atoms): 289 to 428 s each on 32 vCPUs (AMD EPYC, Intel Xeon).", "rev-vdW-DF2 single point of a molecule in VASP, after a rough start in RPBE (3 atoms): 38 s on 8 vCPUs (Intel Xeon).", "RPBE single point of a molecule in VASP, after a rough start in RPBE (3 atoms): 19 s on 8 vCPUs (Intel Xeon).", "HSE06-D3(BJ) single point of a molecule in VASP, after a rough start in RPBE (3 atoms): 25 s on 8 vCPUs (Intel Xeon).", "r²SCAN+rVV10 force constants by finite differences in VASP, 4 runs (117 to 120 atoms): 3,841 to 4,800 s each on 32 vCPUs (AMD EPYC, Intel Xeon).", "r²SCAN+rVV10 force constants by finite differences in VASP (3 atoms): 425 s on 8 vCPUs (Intel Xeon)."]}